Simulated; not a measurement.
{"material": "amorphous SiO₂/largely crystalline HfO₂ with an oxide layer of Sc, at 3.6×10¹⁴ cations/cm²", "family": "thinner and thicker dipole layers between amorphous silica and largely crystalline hafnia", "design": {"dopant": "Sc", "codopant": null, "share": 50, "cations": 4}, "added_cations_1e14_per_cm2": {"Sc": 3.63}, "method": "Learned potentials made this structure. NEP89 quenched the two films, and PET-MAD relaxed them, and then, with every mass set to 25 u, melted the middle of the stack at 5000 K, held it at 3200 K for 4.5 ps, cooled it to 1400 K in 9 ps and then to 100 K, and relaxed it. r²SCAN at 500 eV (PAW, Γ point, dipole correction) then relaxed it for up to 12 steps, towards 0.12 eV/Å. Atoms tagged 0 stayed where the potentials put them, and those tagged 2 moved as one body. The undoped stacks' and crystalline oxides' values were calculated beforehand in the DFT code, with the same PAW files. A threshold shift is the vacuum step of a blank, which is the same stack with a layer of HfO₂, less this stack's. The blank's layer has as many cations as this one. What HSE06 adds to the blank is taken from a blank with eight. No cell was tested for whether bonds still join the silica to the hafnia.", "check_against_measurements": "At this dose the method failed its check. With La, Al and Y, mean shifts from the blank were 0.165 V off, where predicting no shift gives 0.166, though the three came out in the measured order. From the stack with no layer, which wasn't the check's zero, they were 0.05 V off. The measured values were interpolated or scaled from other doses, and the other elements and quantities are unchecked at this one. Measured with Sc alone, in other stacks: −0.05 V for a whole film of its oxide, with fixed charge taken out (Adachi et al., ECS Transactions 11(4), 157, 2007).", "limits": "There is no silicon channel, gate metal or fixed charge, and the layer was put at the interface by hand. The potentials have no explicit long-range electrostatics. PET-MAD's energies favour large dipoles more than r²SCAN's do, so it probably exaggerates differences between layers. The slab's free faces can set its gap. The melt's height is fixed by an assumed volume for each oxide, which the added thickness mostly repeats.", "note": "This is one small glass. Its step scatters from glass to glass by 0.6 to 1.2 V, depending on the layer, so only the mean of many is a prediction. A state's shares are as the DFT code divides it among the atoms, and another division would give other shares.", "zero_of_the_shifts": "The blank only adds HfO₂ to HfO₂, which should shift nothing, yet its vacuum step lies 0.21 ± 0.05 V from that of the stack with no layer, for an unknown cause. So the zero of these shifts is unsure by about that much, and those from the blank were mostly more negative than the measured ones. This layer's mean shift is negative from the blank and positive from the stack with no layer, so the calculation doesn't show which way it moves a threshold.", "threshold_shift_of_all_cells_V": {"mean": -0.007, "standard_error": 0.067, "cells": 128, "mean_from_the_stack_with_no_layer": 0.206}, "r2SCAN": {"vacuum_step_hafnia_less_silica_eV": -2.624, "slab_gap_eV": 3.501, "highest_filled_state_shares": {"Si": 0.03, "O": 0.95, "Hf": 0.01, "Sc": 0.01}, "lowest_empty_state_shares": {"Si": 0.0, "O": 0.39, "Hf": 0.61, "Sc": 0.0}, "threshold_shift_V": 1.278, "largest_force_left_eV_per_angstrom": 0.108, "dopants": {"Sc": {"effective_coordination_number": 4.18, "oxygen_bond_angstrom": 2.028, "share_of_its_oxygens_on_Si": 0.69, "share_of_its_oxygens_on_Hf": 0.44}}, "Si_O_Si_bridges": 41, "oxygens_on_one_Si": 14, "O_O_bonds": 0}, "structure_from_the_learned_potentials": {"cell_angstrom": [10.5, 10.5, 27.0], "elements": "Si O Si O O Si Si O Si O O O O Si O Si O O O O Si O Si O O Si Si Si O O O O Si O O Si O O O Si O O O Si O Si O O O O O O O Si Si O O O O O O O Si Si Si O Si O O Si O O Hf Hf Hf Hf Hf O O O Hf Hf O Hf Hf O O O O O O Hf O O O O O O Hf Hf O Hf O O O O O O Hf O O O Hf O Hf O Hf Hf O O O O O Hf O Hf O O O O O Hf Hf O Hf Hf O O O O O O O O Sc O Sc O O Sc Sc O O O", "tags": "1111001010010000000001011110000101010010101000101011001100011111111100112221222221112211211212121111121211121212221211212212121212211221211121221111111111", "positions_angstrom": [[7.933, 5.222, 8.452], [7.412, 2.965, 11.741], [10.101, 0.616, 13.521], [0.034, 9.689, 12.85], [0.617, 8.298, 5.492], [5.634, 7.336, 8.173], [8.012, 4.441, 11.501], [6.863, 6.361, 8.623], [10.06, 8.625, 11.717], [8.092, 10.269, 7.569], [0.619, 5.64, 5.628], [5.017, 7.953, 9.559], [3.835, 1.949, 5.002], [0.667, 4.243, 6.458], [4.625, 6.351, 7.347], [8.202, 0.136, 5.974], [4.425, 3.103, 7.244], [7.179, 9.641, 5.162], [0.771, 4.534, 8.057], [8.822, 2.155, 8.203], [4.677, 1.736, 8.082], [8.052, 4.557, 9.892], [8.435, 2.931, 6.836], [2.522, 8.731, 9.161], [9.53, 4.73, 11.973], [3.924, 7.704, 13.011], [3.075, 1.068, 10.491], [1.352, 7.004, 6.088], [7.817, 1.752, 5.851], [5.42, 7.312, 5.001], [9.778, 3.491, 6.136], [0.102, 9.033, 10.2], [3.579, 0.453, 5.645], [4.162, 1.186, 14.435], [2.006, 3.444, 6.026], [3.711, 8.687, 10.238], [9.753, 10.49, 5.494], [1.272, 7.04, 7.722], [2.946, 7.898, 14.266], [5.799, 8.831, 5.567], [3.998, 10.215, 10.709], [2.869, 7.014, 5.54], [2.823, 1.926, 11.793], [7.788, 0.97, 8.617], [6.238, 1.427, 8.406], [0.658, 9.84, 5.99], [9.28, 6.051, 8.071], [2.009, 0.063, 5.436], [0.529, 6.036, 10.125], [0.725, 9.852, 7.599], [7.876, 0.734, 10.226], [8.444, 8.478, 11.648], [3.978, 0.544, 7.223], [3.627, 3.347, 5.848], [0.336, 5.695, 11.71], [1.67, 0.604, 9.772], [5.976, 8.555, 7.16], [4.214, 4.76, 5.249], [7.401, 4.099, 7.359], [4.763, 6.34, 13.08], [0.126, 7.199, 12.284], [3.917, 1.978, 9.461], [4.43, 2.787, 14.62], [0.334, 5.992, 8.564], [7.782, 1.376, 11.753], [7.122, 5.55, 12.31], [1.192, 9.676, 9.162], [1.513, 4.847, 12.335], [4.566, 9.791, 5.084], [4.319, 6.324, 5.744], [9.288, 1.372, 12.335], [3.242, 7.855, 11.549], [7.028, 4.314, 20.467], [9.615, 2.561, 21.566], [4.364, 9.564, 21.559], [2.867, 4.37, 16.552], [9.617, 9.561, 21.563], [8.468, 0.815, 21.991], [5.618, 6.062, 19.983], [2.897, 6.063, 20.178], [1.781, 4.314, 20.47], [5.348, 6.051, 17.79], [4.312, 2.735, 16.282], [0.275, 2.558, 17.826], [9.614, 6.06, 21.565], [5.659, 4.317, 21.942], [9.21, 6.171, 16.617], [1.574, 4.344, 18.272], [0.408, 7.816, 21.932], [4.254, 4.355, 18.09], [6.79, 0.749, 18.31], [1.781, 7.814, 20.462], [4.158, 6.001, 16.078], [8.467, 4.314, 21.994], [0.844, 1.536, 13.927], [0.408, 4.31, 21.94], [5.742, 3.522, 14.143], [1.611, 0.813, 18.288], [2.91, 7.809, 16.223], [2.91, 0.772, 16.465], [4.276, 0.809, 17.94], [7.03, 7.809, 20.464], [9.419, 2.759, 16.294], [2.894, 2.566, 20.182], [9.28, 8.944, 16.877], [1.777, 2.546, 16.456], [6.97, 2.535, 16.481], [0.37, 2.556, 19.984], [5.534, 2.533, 17.912], [8.149, 6.06, 20.172], [6.789, 7.796, 18.045], [5.615, 2.572, 19.983], [7.031, 0.814, 20.464], [2.894, 9.565, 20.171], [0.345, 9.641, 17.863], [5.657, 0.816, 21.931], [8.24, 0.879, 16.49], [5.458, 9.58, 17.728], [8.468, 7.807, 21.991], [7.29, 7.43, 14.349], [8.143, 2.566, 20.177], [3.218, 7.818, 21.989], [9.607, 0.83, 17.958], [4.365, 2.566, 21.568], [4.223, 7.815, 17.896], [1.778, 0.814, 20.464], [6.739, 5.718, 16.237], [3.218, 0.812, 21.99], [1.242, 7.797, 18.293], [0.366, 9.565, 19.978], [5.658, 7.814, 21.935], [7.864, 7.708, 16.24], [8.186, 4.27, 16.885], [3.217, 4.317, 21.999], [4.366, 6.064, 21.568], [0.312, 5.972, 17.87], [5.617, 9.56, 19.975], [6.781, 9.804, 16.06], [9.098, 0.389, 14.8], [6.794, 4.296, 18.375], [0.373, 6.059, 19.985], [9.584, 4.288, 18.297], [0.408, 0.809, 21.938], [8.14, 9.561, 20.182], [6.045, 5.47, 14.184], [6.775, 0.606, 12.77], [6.924, 7.627, 12.404], [1.626, 6.054, 16.336], [1.691, 9.603, 16.346], [1.792, 3.018, 12.989], [5.664, 10.319, 14.153], [4.207, 9.573, 16.061], [3.097, 3.715, 14.426], [5.19, 8.791, 13.016]]}, "structure_after_r2SCAN": {"cell_angstrom": [10.5, 10.5, 27.0], "elements": "Si O Si O O Si Si O Si O O O O Si O Si O O O O Si O Si O O Si Si Si O O O O Si O O Si O O O Si O O O Si O Si O O O O O O O Si Si O O O O O O O Si Si Si O Si O O Si O O Hf Hf Hf Hf Hf O O O Hf Hf O Hf Hf O O O O O O Hf O O O O O O Hf Hf O Hf O O O O O O Hf O O O Hf O Hf O Hf Hf O O O O O Hf O Hf O O O O O Hf Hf O Hf Hf O O O O O O O O Sc O Sc O O Sc Sc O O O", "tags": "1111001010010000000001011110000101010010101000101011001100011111111100112221222221112211211212121111121211121212221211212212121212211221211121221111111111", "positions_angstrom": [[7.95, 5.235, 8.433], [7.643, 2.837, 11.659], [10.395, 0.466, 13.322], [0.364, 9.561, 12.652], [0.617, 8.298, 5.492], [5.634, 7.336, 8.173], [8.255, 4.303, 11.448], [6.863, 6.361, 8.623], [10.213, 8.486, 11.623], [8.092, 10.269, 7.569], [0.619, 5.64, 5.628], [5.102, 7.95, 9.577], [3.835, 1.949, 5.002], [0.667, 4.243, 6.458], [4.625, 6.351, 7.347], [8.202, 0.136, 5.974], [4.425, 3.103, 7.244], [7.179, 9.641, 5.162], [0.771, 4.534, 8.057], [8.822, 2.155, 8.203], [4.677, 1.736, 8.082], [8.168, 4.575, 9.868], [8.435, 2.931, 6.836], [2.645, 8.748, 9.036], [9.805, 4.477, 11.896], [4.135, 7.553, 12.772], [3.117, 1.013, 10.472], [1.352, 7.004, 6.088], [7.817, 1.752, 5.851], [5.42, 7.312, 5.001], [9.778, 3.491, 6.136], [0.226, 8.833, 10.096], [3.579, 0.453, 5.645], [4.506, 0.962, 14.25], [2.006, 3.444, 6.026], [3.769, 8.676, 10.176], [9.753, 10.49, 5.494], [1.272, 7.04, 7.722], [3.267, 7.665, 14.11], [5.799, 8.831, 5.567], [4.054, 10.183, 10.681], [2.869, 7.014, 5.54], [2.966, 1.872, 11.79], [7.788, 0.97, 8.617], [6.238, 1.427, 8.406], [0.658, 9.84, 5.99], [9.29, 6.082, 8.066], [2.009, 0.063, 5.436], [0.608, 5.99, 10.109], [0.725, 9.852, 7.599], [7.93, 0.619, 10.186], [8.594, 8.436, 11.581], [3.978, 0.544, 7.223], [3.627, 3.347, 5.848], [0.504, 5.592, 11.675], [1.69, 0.523, 9.825], [5.976, 8.555, 7.16], [4.214, 4.76, 5.249], [7.401, 4.099, 7.359], [5.052, 6.233, 12.727], [0.157, 7.054, 12.292], [3.896, 1.968, 9.445], [4.796, 2.573, 14.336], [0.345, 5.992, 8.554], [7.988, 1.25, 11.697], [7.456, 5.429, 12.314], [1.264, 9.617, 9.114], [1.755, 4.866, 12.316], [4.566, 9.791, 5.084], [4.319, 6.324, 5.744], [9.53, 1.213, 12.172], [3.259, 7.782, 11.434], [7.555, 4.101, 20.18], [10.142, 2.348, 21.278], [4.892, 9.35, 21.271], [3.353, 4.156, 16.311], [10.144, 9.347, 21.276], [8.995, 0.601, 21.704], [6.146, 5.848, 19.695], [3.424, 5.85, 19.891], [2.308, 4.101, 20.182], [5.866, 5.838, 17.515], [4.782, 2.558, 16.012], [0.76, 2.344, 17.55], [10.141, 5.846, 21.278], [6.186, 4.103, 21.655], [9.691, 5.958, 16.309], [2.066, 4.14, 18.008], [0.936, 7.602, 21.644], [4.761, 4.154, 17.838], [7.294, 0.565, 18.058], [2.308, 7.601, 20.174], [4.67, 5.785, 15.78], [8.994, 4.101, 21.706], [1.068, 1.436, 13.793], [0.935, 4.096, 21.652], [6.063, 3.383, 13.871], [2.116, 0.602, 18.029], [3.332, 7.602, 16.046], [3.396, 0.563, 16.184], [4.789, 0.607, 17.644], [7.557, 7.595, 20.176], [9.891, 2.531, 16.036], [3.421, 2.352, 19.894], [9.773, 8.67, 16.665], [2.257, 2.332, 16.208], [7.428, 2.346, 16.189], [0.897, 2.343, 19.696], [6.018, 2.342, 17.621], [8.676, 5.846, 19.884], [7.297, 7.561, 17.783], [6.143, 2.358, 19.695], [7.559, 0.6, 20.176], [3.421, 9.351, 19.883], [0.827, 9.432, 17.581], [6.184, 0.602, 21.643], [8.679, 0.697, 16.277], [5.943, 9.36, 17.486], [8.995, 7.593, 21.704], [7.385, 7.432, 14.182], [8.671, 2.352, 19.89], [3.745, 7.604, 21.701], [10.11, 0.613, 17.69], [4.892, 2.352, 21.281], [4.726, 7.581, 17.651], [2.306, 0.6, 20.177], [7.23, 5.516, 15.949], [3.745, 0.599, 21.702], [1.799, 7.583, 17.98], [0.894, 9.352, 19.691], [6.186, 7.601, 21.647], [8.313, 7.512, 15.948], [8.683, 4.077, 16.573], [3.744, 4.104, 21.712], [4.894, 5.851, 21.28], [0.785, 5.768, 17.574], [6.144, 9.346, 19.688], [7.248, 9.593, 15.898], [9.434, 0.117, 14.594], [7.317, 4.1, 18.087], [0.901, 5.846, 19.697], [10.082, 4.086, 17.996], [0.935, 0.595, 21.65], [8.668, 9.348, 19.894], [6.204, 5.349, 14.035], [7.046, 0.489, 12.77], [7.068, 7.466, 12.182], [2.113, 5.817, 16.078], [2.165, 9.418, 16.075], [1.95, 2.992, 12.922], [6.0, 9.994, 14.038], [4.684, 9.328, 15.813], [3.469, 3.53, 14.219], [5.364, 8.675, 12.724]]}, "run_times": ["melt and quench of 2 cells with the learned potential PET-MAD, 64 runs (154 atoms): 1,883 to 4,346 s each on 4 vCPUs (AMD EPYC, Intel Xeon).", "r²SCAN relaxation, 128 runs (154 atoms): 101 to 874 s each on 16 vCPUs (AMD EPYC, Intel Xeon).", "HSE06 single point, 4 runs (154 atoms): 328 to 434 s each on 16 vCPUs (AMD EPYC)."]}